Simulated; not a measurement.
{"material": "amorphous SiO₂/largely crystalline HfO₂ with an oxide layer of 75% Ga and 25% Sn", "family": "dipole layers between amorphous silica and largely crystalline hafnia", "design": {"dopant": "Ga", "codopant": "Sn", "share": 25}, "added_cations_1e14_per_cm2": {"Ga": 5.44, "Sn": 1.81}, "method": "Learned potentials made this structure. NEP89 quenched the two films, and PET-MAD relaxed them, and then, with every mass set to 25 u, melted the middle of the stack at 5000 K, held it at 3200 K for 4.5 ps, cooled it to 1400 K in 9 ps and then to 100 K, and relaxed it. r²SCAN at 500 eV (PAW, Γ point, dipole correction) then relaxed it for up to 12 steps, towards 0.12 eV/Å. Atoms tagged 0 stayed where the potentials put them, and those tagged 2 moved as one body. The undoped stacks' and crystalline oxides' values were calculated beforehand in the DFT code, with the same PAW files. A threshold shift is the vacuum step of a blank, which is the same stack with a layer of HfO₂, less this stack's.", "check_against_measurements": "This method missed its check: for six elements, differences between mean shifts were 0.32 V off, where 0.25 was allowed and predicting no change gives 0.44. That supports a large change's direction, and not its size. The other quantities are unchecked. No measured shift was compared for Ga. No measured shift was compared for Sn.", "limits": "There is no silicon channel, gate metal or fixed charge, and the layer was put at the interface by hand. The potentials have no explicit long-range electrostatics. PET-MAD's energies favour large dipoles more than r²SCAN's do, so it probably exaggerates differences between layers. The slab's free faces can set its gap. The melt's height is fixed by an assumed volume for each oxide, which the added thickness mostly repeats.", "note": "This is one small glass. Its step scatters from glass to glass by 0.6 to 1.2 V, depending on the layer, so only the mean of many is a prediction. A state's shares are as the DFT code divides it among the atoms, and another division would give other shares.", "zero_of_the_shifts": "The blank only adds HfO₂ to HfO₂, which should shift nothing, yet its vacuum step lies 0.26 ± 0.05 V from that of the stack with no layer, for an unknown cause. So the zero of these shifts is unsure by about that much, and those from the blank were mostly more negative than the measured ones.", "threshold_shift_of_all_cells_V": {"mean": 0.078, "standard_error": 0.067, "cells": 119, "mean_from_the_stack_with_no_layer": 0.344}, "r2SCAN": {"vacuum_step_hafnia_less_silica_eV": -1.333, "slab_gap_eV": 3.275, "highest_filled_state_shares": {"O": 0.95, "Si": 0.01, "Hf": 0.01, "Sn": 0.01, "Ga": 0.02}, "lowest_empty_state_shares": {"O": 0.55, "Si": 0.0, "Hf": 0.11, "Sn": 0.28, "Ga": 0.05}, "threshold_shift_V": 0.559, "largest_force_left_eV_per_angstrom": 0.114, "dopants": {"Ga": {"effective_coordination_number": 4.02, "oxygen_bond_angstrom": 1.858, "share_of_its_oxygens_on_Si": 0.15, "share_of_its_oxygens_on_Hf": 0.75}, "Sn": {"effective_coordination_number": 5.12, "oxygen_bond_angstrom": 2.046, "share_of_its_oxygens_on_Si": 0.0, "share_of_its_oxygens_on_Hf": 0.8}}, "Si_O_Si_bridges": 46, "oxygens_on_one_Si": 4, "O_O_bonds": 0}, "structure_from_the_learned_potentials": {"cell_angstrom": [10.5, 10.5, 29.0], "elements": "O O O O O O Si O O O O Si O Si O O O O O O Si Si O O O Si O O Si Si O O Si O O O Si Si O O O Si O Si O Si O O O O O Si Si Si O O Si Si O Si O Si O Si O O O Si O O O Si O O O Hf O O O Hf Hf Hf O O O Hf Hf O O O O O O O O O O O Hf O O Hf O Hf O Hf O O Hf Hf O O Hf O O Hf Hf Hf O O O O O Hf Hf Hf O O O O O O Hf O O O Hf Hf O O Hf Hf O O Sn O O Ga O O Sn O O Ga Ga O Ga O O Ga Ga O O O O", "tags": "100011010110110101000100011010111101001101001011100110001101101100100010121122221211212212122221111112212112212121122112222121111212211211122212111111111111111111111", "positions_angstrom": [[0.178, 5.704, 12.583], [0.661, 9.747, 8.261], [6.392, 0.08, 5.996], [7.056, 6.276, 7.886], [9.103, 1.246, 11.725], [6.634, 4.552, 9.901], [3.548, 4.322, 8.507], [0.722, 8.429, 12.886], [1.014, 5.761, 5.638], [0.889, 0.626, 12.774], [8.254, 9.927, 13.348], [2.032, 4.522, 5.937], [2.152, 8.793, 10.265], [6.365, 9.506, 10.041], [0.21, 8.219, 6.143], [8.552, 2.202, 9.541], [8.786, 9.761, 6.985], [3.665, 5.4, 9.682], [6.623, 9.384, 8.41], [3.448, 2.837, 9.155], [7.683, 5.137, 8.816], [3.497, 8.641, 11.189], [4.848, 4.446, 7.538], [6.923, 8.059, 6.06], [3.56, 4.6, 5.285], [10.278, 6.204, 9.609], [3.712, 7.092, 11.621], [0.083, 6.417, 8.049], [1.619, 10.114, 9.491], [8.781, 2.547, 8.01], [7.266, 8.646, 11.099], [2.518, 4.734, 12.002], [1.619, 9.754, 13.183], [3.099, 9.528, 12.498], [0.452, 0.403, 5.882], [0.5, 3.045, 11.832], [10.4, 6.648, 6.439], [6.131, 1.59, 6.563], [0.716, 4.98, 10.112], [8.782, 7.458, 12.818], [1.228, 3.154, 5.488], [0.949, 4.585, 11.674], [7.602, 1.926, 7.122], [0.953, 1.858, 6.449], [10.432, 7.444, 10.639], [5.069, 4.354, 5.931], [8.737, 5.824, 9.813], [4.827, 9.156, 10.419], [6.898, 2.72, 11.665], [2.431, 1.623, 7.058], [10.278, 2.245, 7.503], [0.199, 1.466, 11.608], [7.802, 1.648, 10.864], [3.51, 1.493, 8.25], [5.62, 2.829, 5.611], [5.017, 1.381, 7.716], [7.606, 8.589, 12.712], [6.539, 4.291, 11.515], [8.871, 6.285, 5.953], [3.741, 5.51, 11.299], [0.827, 0.807, 10.26], [7.275, 6.494, 6.294], [7.474, 5.051, 12.602], [10.286, 7.27, 12.262], [2.263, 4.556, 7.549], [8.531, 4.134, 7.878], [6.748, 0.531, 10.411], [10.399, 9.663, 6.815], [6.222, 5.468, 5.539], [3.064, 0.186, 9.06], [1.796, 10.003, 14.748], [7.186, 9.444, 6.875], [6.443, 4.012, 15.436], [4.053, 10.124, 23.703], [10.02, 0.343, 16.049], [9.318, 7.95, 19.622], [9.289, 2.477, 21.701], [7.549, 7.684, 23.657], [7.555, 10.126, 23.706], [5.8, 3.725, 23.285], [5.928, 2.413, 19.541], [7.552, 1.066, 22.18], [6.057, 8.698, 17.702], [7.581, 1.166, 20.01], [4.05, 2.431, 23.652], [0.553, 10.329, 18.021], [4.055, 6.311, 22.18], [9.302, 10.447, 21.892], [0.527, 1.035, 20.092], [4.049, 4.874, 23.711], [9.256, 9.397, 18.067], [2.295, 2.471, 21.7], [0.555, 4.871, 23.715], [9.297, 7.725, 21.7], [5.804, 10.448, 21.888], [7.594, 3.755, 19.669], [4.703, 6.631, 16.094], [3.674, 4.372, 16.022], [2.023, 2.353, 19.59], [0.649, 6.481, 20.073], [0.102, 1.848, 18.038], [5.804, 8.976, 23.278], [5.798, 2.474, 21.697], [6.016, 8.147, 15.603], [7.55, 4.876, 23.715], [9.24, 2.529, 19.493], [1.004, 2.997, 15.537], [0.545, 2.429, 23.656], [9.299, 3.726, 23.29], [5.83, 7.547, 19.476], [5.804, 5.195, 21.896], [4.004, 1.854, 20.02], [7.552, 6.314, 22.185], [4.069, 6.599, 20.046], [7.337, 6.618, 15.504], [2.306, 8.973, 23.278], [0.556, 6.308, 22.183], [7.414, 10.22, 18.228], [9.376, 6.446, 18.257], [2.311, 7.72, 21.693], [7.544, 2.432, 23.658], [4.059, 7.682, 23.651], [9.303, 5.198, 21.903], [2.4, 7.761, 19.458], [4.052, 1.062, 22.178], [0.556, 5.155, 18.529], [0.385, 3.74, 19.951], [9.392, 4.026, 17.704], [7.453, 8.945, 19.789], [0.56, 7.679, 23.65], [6.249, 5.934, 18.13], [2.303, 5.193, 21.893], [9.303, 8.977, 23.283], [2.499, 1.061, 17.88], [8.196, 2.075, 15.023], [0.553, 10.12, 23.709], [6.383, 2.068, 16.294], [4.066, 10.172, 17.573], [2.152, 3.728, 18.131], [2.3, 10.445, 21.889], [0.551, 1.061, 22.182], [2.301, 3.724, 23.286], [7.618, 6.523, 20.109], [5.804, 7.723, 21.693], [9.755, 2.396, 16.308], [5.032, 4.743, 11.895], [4.206, 9.172, 15.853], [2.413, 8.609, 15.622], [1.911, 6.976, 15.14], [5.661, 0.838, 18.175], [2.732, 2.662, 16.435], [5.618, 3.352, 17.77], [4.03, 9.031, 19.248], [2.914, 6.017, 16.23], [7.906, 5.283, 18.634], [2.108, 9.084, 17.453], [5.43, 4.984, 16.726], [8.01, 1.764, 17.634], [0.685, 8.952, 19.576], [7.203, 5.309, 14.321], [8.538, 0.176, 14.924], [7.015, 10.285, 16.006], [6.296, 8.251, 13.616], [4.376, 1.548, 16.017], [2.123, 6.381, 17.929]]}, "structure_after_r2SCAN": {"cell_angstrom": [10.5, 10.5, 29.0], "elements": "O O O O O O Si O O O O Si O Si O O O O O O Si Si O O O Si O O Si Si O O Si O O O Si Si O O O Si O Si O Si O O O O O Si Si Si O O Si Si O Si O Si O Si O O O Si O O O Si O O O Hf O O O Hf Hf Hf O O O Hf Hf O O O O O O O O O O O Hf O O Hf O Hf O Hf O O Hf Hf O O Hf O O Hf Hf Hf O O O O O Hf Hf Hf O O O O O O Hf O O O Hf Hf O O Hf Hf O O Sn O O Ga O O Sn O O Ga Ga O Ga O O Ga Ga O O O O", "tags": "100011010110110101000100011010111101001101001011100110001101101100100010121122221211212212122221111112212112212121122112222121111212211211122212111111111111111111111", "positions_angstrom": [[0.34, 5.419, 12.598], [0.661, 9.747, 8.261], [6.392, 0.08, 5.996], [7.056, 6.276, 7.886], [9.127, 1.237, 11.793], [6.656, 4.473, 9.858], [3.548, 4.322, 8.507], [0.828, 8.143, 13.001], [1.014, 5.761, 5.638], [0.763, 0.33, 13.017], [8.342, 9.538, 13.051], [2.032, 4.522, 5.937], [2.274, 8.584, 10.029], [6.434, 9.3, 10.03], [0.21, 8.219, 6.143], [8.557, 2.09, 9.524], [8.786, 9.761, 6.985], [3.715, 5.411, 9.665], [6.623, 9.384, 8.41], [3.448, 2.837, 9.155], [7.683, 5.137, 8.816], [3.517, 8.501, 11.08], [4.848, 4.446, 7.538], [6.923, 8.059, 6.06], [3.56, 4.6, 5.285], [10.335, 6.032, 9.59], [3.688, 6.996, 11.668], [0.083, 6.417, 8.049], [1.673, 9.982, 9.477], [8.781, 2.547, 8.01], [7.294, 8.238, 10.918], [2.626, 4.512, 11.866], [1.698, 9.513, 13.228], [3.022, 9.489, 12.274], [0.452, 0.403, 5.882], [0.701, 2.772, 11.909], [10.4, 6.648, 6.439], [6.131, 1.59, 6.563], [0.65, 4.695, 10.074], [8.919, 7.086, 12.656], [1.228, 3.154, 5.488], [1.048, 4.319, 11.621], [7.602, 1.926, 7.122], [0.953, 1.858, 6.449], [10.693, 7.189, 10.665], [5.069, 4.354, 5.931], [8.762, 5.807, 9.806], [4.886, 9.011, 10.4], [6.753, 2.508, 11.505], [2.431, 1.623, 7.058], [10.278, 2.245, 7.503], [0.239, 1.225, 11.765], [7.841, 1.501, 10.855], [3.51, 1.493, 8.25], [5.62, 2.829, 5.611], [5.017, 1.381, 7.716], [7.709, 8.154, 12.506], [6.565, 4.114, 11.447], [8.871, 6.285, 5.953], [3.807, 5.429, 11.286], [0.867, 0.472, 10.476], [7.275, 6.494, 6.294], [7.646, 4.654, 12.522], [10.466, 6.979, 12.265], [2.263, 4.556, 7.549], [8.531, 4.134, 7.878], [6.934, 0.233, 10.545], [10.399, 9.663, 6.815], [6.222, 5.468, 5.539], [3.064, 0.186, 9.06], [2.243, 9.57, 14.73], [7.186, 9.444, 6.875], [6.885, 3.329, 15.357], [4.519, 9.106, 23.522], [10.338, -0.497, 15.814], [9.735, 7.032, 19.452], [9.756, 1.459, 21.521], [8.015, 6.666, 23.477], [8.021, 9.108, 23.525], [6.267, 2.707, 23.105], [6.377, 1.502, 19.366], [8.018, 0.048, 22.0], [6.407, 7.887, 17.583], [8.025, 0.215, 19.836], [4.517, 1.413, 23.472], [1.0, 9.414, 17.938], [4.522, 5.293, 21.999], [9.768, 9.429, 21.711], [1.055, 0.033, 19.888], [4.516, 3.856, 23.53], [9.7, 8.535, 17.937], [2.762, 1.453, 21.52], [1.022, 3.853, 23.535], [9.764, 6.707, 21.519], [6.27, 9.43, 21.708], [8.039, 2.849, 19.518], [5.146, 5.864, 15.938], [4.034, 3.627, 15.851], [2.493, 1.422, 19.422], [1.16, 5.467, 19.894], [0.486, 0.916, 17.873], [6.271, 7.958, 23.097], [6.264, 1.456, 21.517], [6.424, 7.456, 15.452], [8.017, 3.858, 23.534], [9.659, 1.615, 19.329], [1.398, 2.263, 15.483], [1.012, 1.411, 23.475], [9.766, 2.708, 23.109], [6.265, 6.627, 19.31], [6.27, 4.177, 21.715], [4.469, 0.854, 19.846], [8.018, 5.296, 22.005], [4.52, 5.606, 19.846], [7.832, 6.054, 15.327], [2.772, 7.955, 23.098], [1.022, 5.29, 22.002], [7.845, 9.342, 18.048], [9.841, 5.546, 18.098], [2.778, 6.702, 21.513], [8.011, 1.414, 23.478], [4.526, 6.664, 23.47], [9.77, 4.18, 21.723], [2.826, 6.76, 19.286], [4.518, 0.044, 21.997], [1.017, 4.204, 18.335], [0.834, 2.775, 19.772], [9.809, 3.133, 17.559], [7.886, 8.007, 19.598], [1.027, 6.661, 23.469], [6.72, 5.091, 17.946], [2.77, 4.175, 21.712], [9.769, 7.959, 23.103], [2.945, 0.201, 17.7], [8.551, 1.332, 14.912], [1.02, 9.102, 23.528], [6.773, 1.312, 16.145], [4.483, 9.271, 17.539], [2.654, 2.835, 18.008], [2.766, 9.427, 21.709], [1.017, 0.043, 22.002], [2.768, 2.706, 23.105], [8.07, 5.574, 19.94], [6.271, 6.705, 21.513], [10.162, 1.52, 16.151], [5.133, 4.726, 11.884], [4.613, 8.476, 15.724], [2.83, 8.013, 15.374], [2.429, 6.375, 14.832], [6.084, -0.009, 17.968], [3.169, 1.856, 16.255], [5.995, 2.534, 17.653], [4.423, 8.077, 19.152], [3.336, 5.33, 15.94], [8.36, 4.372, 18.448], [2.527, 8.215, 17.28], [5.756, 4.183, 16.622], [8.384, 0.92, 17.504], [1.126, 7.966, 19.424], [7.567, 4.666, 14.277], [8.867, -0.566, 14.698], [7.444, 9.419, 15.857], [6.484, 7.724, 13.473], [4.825, 0.866, 15.764], [2.503, 5.498, 17.659]]}, "run_times": ["melt and quench of 2 cells with the learned potential PET-MAD, 64 runs (165 atoms): 4,170 to 7,216 s each on 4 vCPUs (AMD EPYC).", "r²SCAN relaxation, 128 runs (165 atoms): 129 to 1,462 s each on 16 vCPUs (AMD EPYC, Intel Xeon).", "HSE06 single point, 4 runs (165 atoms): 573 to 1,313 s each on 16 vCPUs (AMD EPYC, Intel Xeon)."]}